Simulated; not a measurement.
{"formula": "LaMg2MnN4", "space_group": "Pmn2_1", "property": "relaxed structure and formation energy", "method": {"name": "r²SCAN", "program": "dft", "known_error": "On compounds other than oxides and halides in our tests, it missed measured formation enthalpies by 0.06 eV per atom and volumes by 1.6% on average. Its competing phases and elements may have used any of our builds. Put on one zero, their energies agreed within 0.13 meV per atom in nine of ten, but about one magnetic run in fifty ended in another state."}, "notes": ["A learned potential took the relaxation's first steps, and DFT finished it. No distortion of lower symmetry was looked for, except any that an order of spins or orbitals brings, so the crystal may be unstable against one.", "The hull is built from a list of measured and predicted phases of these elements, in the same method. Most of those were relaxed by a learned potential and then loosely by DFT, which in a few left the potential's cell as it was.", "In our tests the cohesive energies of 22 transition metals missed by 0.4 eV per atom on average, and a compound carries its elements' errors in proportion.", "A label such as N1 counts that element's sites, in the structure's order.", "Our list of phases has no other structure of this formula, so none was compared.", "r²SCAN can choose the wrong magnetic order, or give one to a crystal that really has none."], "caution": "Some of these results are doubtful; see the notes after them.", "structure": {"cell": {"a": 7.055, "b": 5.747, "c": 5.432}, "sites": [["La", "2a", 0, 0.1443, 0], ["Mg", "4b", 0.2438, 0.3415, 0.4888], ["Mn", "2a", 0, 0.8069, 0.482], ["N", "2a", 0, 0.1206, 0.5231], ["N", "2a", 0, 0.7577, 0.1583], ["N", "4b", 0.2037, 0.6779, 0.6128]], "relaxed_in": "r²SCAN", "before_relaxation": {"source": "a calculated one from the Alexandria database", "space_group": "Pmn2_1", "cell": {"a": 7.067, "b": 5.832, "c": 5.459}, "sites": [["La", "2a", 0, 0.1409, 0], ["Mg", "4b", 0.2436, 0.3426, 0.4877], ["Mn", "2a", 0, 0.8083, 0.4811], ["N", "2a", 0, 0.1204, 0.5246], ["N", "2a", 0, 0.7611, 0.156], ["N", "4b", 0.2057, 0.6784, 0.6095]]}}, "values": {"formation_energy_eV_per_atom": -0.928, "energy_above_hull_meV_per_atom": 82, "cohesive_energy_eV_per_atom": 4.64, "band_gap_eV": 0.94, "gap_is_direct": false, "least_direct_gap_eV": 1.01, "density_g_per_cm3": 4.5, "volume_Å3_per_atom": 13.76, "magnetic_order": "ferromagnetic", "kind_of_order_is_decided_in_this_method": false, "net_moment_μB_per_formula_unit": 2.0, "dimensions_of_bonding": 3, "is_polar": true, "nearest_neighbours_Å": {"Mn–N": 1.77, "Mg–N": 2.07, "La–N": 2.38}, "neighbours": {"La": "5 N at 2.38 to 2.84 Å, 4 Mn (1 at 3.26, 1 at 3.42 and 2 at 3.54 Å) and 8 Mg (2 at 3.33, 2 at 3.36 and 4 at 3.46 Å) [distorted LaN₅ trigonal bipyramid; 3 more N at 3.63 to 3.70 Å]", "Mg": "4 N at 2.07 to 2.15 Å [MgN₄ tetrahedron, angles 101 to 119°]", "Mn": "4 N (2 at 1.77, 1 at 1.78 and 1 at 1.82 Å), 8 Mg at 3.18 to 3.52 Å and 4 La (1 at 3.26, 1 at 3.42 and 2 at 3.54 Å) [MnN₄ tetrahedron]", "N1": "1 Mn at 1.82 Å, 2 Mg at 2.15 Å and 2 La at 2.59 and 2.84 Å", "N2": "1 Mn at 1.78 Å, 2 Mg at 2.11 Å and 1 La at 2.38 Å", "N3": "1 Mn at 1.77 Å, 2 Mg at 2.07 and 2.08 Å and 1 La at 2.41 Å"}, "shortest_distances_of_other_pairs_Å": {"Mg–Mg": 3.27}, "lowest_mixture_of_other_formulas": [{"formula": "La2MnN4", "space_group": "Pnma", "share_of_atoms": 0.438, "formation_energy_eV_per_atom": -1.161, "structure_is_from": "Alexandria"}, {"formula": "Mg3N2", "space_group": "Ia-3", "share_of_atoms": 0.312, "formation_energy_eV_per_atom": -0.922, "structure_is_from": "the Materials Project"}, {"formula": "MgMnN2", "space_group": "R-3m", "share_of_atoms": 0.25, "formation_energy_eV_per_atom": -0.854, "structure_is_from": "the Materials Project"}], "energy_above_that_mixture_meV_per_atom": 82}, "notes_on_the_results": {"notes": ["Another state ties with parallel spins, which are shown by convention.", "Through its 5 N, La shares edges with 2 Mg and 1 Mn, and corners with 2 La (La–N–La 174°), 6 Mg and 3 Mn. Through its 4 N, Mg shares an edge with 1 La, and corners with 3 La, 4 Mg (Mg–N–Mg 104 to 118°) and 4 Mn. Through its 4 N, Mn shares an edge with 1 La, and corners with 3 La and 8 Mg.", "The formation energy is relative to double hcp La, hcp Mg, antiferromagnetic δ-Mn (lower in r²SCAN than its usual form) and N₂ molecules.", "The magnetic order is undecided, since the lowest states are too close to rank with confidence.", "The gap depends on the order: in r²SCAN and on the same k-points, another state, with opposed spins and no net moment, has a gap that is 0.18 eV wider.", "The band gap is indirect, from a point near k = (0.5, 0.13, 0.19) to a point near k = (0, 0.28, 0). Both edges of the gap belong to the majority spin. The least direct gap within one spin lies at a point near k = (0, 0.23, 0). Here k is in the reciprocal axes of the conventional cell.", "Without a U, the gap in r²SCAN of a compound with moments on an open d shell can be several times too narrow."]}, "run_times": {"relaxation_and_ground_state": ["The learned potential PET-OMat, first guess at the structure, which DFT may not use (16 atoms): 11 s on 4 vCPUs (AMD EPYC).", "r²SCAN single point, 6 runs (16 atoms): from 16 s (96 k-points, light settings) to 31 s (128 k-points, spin-polarised, light settings) on 4 vCPUs (AMD EPYC), summing to 2.5 min.", "r²SCAN single point, 9 runs (spin-polarised): from 13 s (16 atoms, 96 k-points, light settings) to 22 s (32 atoms, 48 k-points, light settings) on 16 vCPUs (AMD EPYC), summing to 2.7 min.", "r²SCAN relaxation (16 atoms, 96 k-points, spin-polarised, 6 steps): 23 s on 16 vCPUs (AMD EPYC).", "r²SCAN single point, 4 runs (spin-polarised): from 16 s (32 atoms, 48 k-points, light settings) to 57 s (64 atoms, 32 k-points, light settings) on 16 vCPUs (AMD EPYC), summing to 1.9 min.", "r²SCAN single point with band energies, 3 runs (16 atoms, 192 k-points, spin-polarised): from 19 s (bands at 16 k-points) to 28 s (bands at 126 k-points) on 16 vCPUs (AMD EPYC), summing to 70 s.", "Together these used 1.8 vCPU-hours."]}}